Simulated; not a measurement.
{"property": "hyperfine couplings of a paramagnetic defect, as ESR and ENDOR would see them", "host": "silicon", "formula": "Si", "defect": "Al on a site of Si next to Al on a site of Si", "symbol": "Al_Si–Al_Si", "charge": -1, "spin_S": "1/2", "method": "Every coupling is calculated by DFT, and not measured, in the plane-wave PAW program VASP 6.6.1 (a patched build), with the tensors as in Szász, Hornos, Marsman and Gali (Phys. Rev. B 88, 075202). Each is under its method's name: the screened hybrid HSE06; DD-PBE0, an unscreened hybrid with a share of 1/ε∞ = 0.089 of exact exchange (with ε∞ from HSE06 in our DFT code); the meta-GGA r²SCAN; or the GGA PBEsol. With less exact exchange a trapped carrier tends to spread further. The cell has 216 sites, on r²SCAN's lattice from our DFT code, with the Γ point alone, a cutoff of 280 eV and the PAW files Al_GW and Si_GW. The starting structure and the spin came from an earlier search over sites, shapes and spins, in r²SCAN and HSE06 in our DFT code. HSE06 relaxed it at that spin, aiming at forces under 0.05 eV/Å. Each method was then made self-consistent at that one structure and spin, from HSE06's orbitals. To show the one k-point's error, which is probably smaller in the hybrids, PBEsol was also run on a 2×2×2 Monkhorst–Pack mesh. It leaves out the frozen core's polarisation at Al and Si. The calculation is scalar-relativistic, with no spin–orbit coupling, and so has no g shift and no orbital term. It has no vibrations either. Nuclear spins, moments and abundances are from EasySpin's table, after Stone (IAEA INDC(NDS)-0658 and 0650).", "lab_check": "For nuclei other than transition-metal guests' own, the method passed its check against 73 measured couplings of 45 centres: HSE06's median error in a coupling's size was 7%, with 65 within 30%. DD-PBE0's was 7%, r²SCAN's 10% and PBEsol's 19%. HSE06's median error in 16 measured quadrupole couplings' sizes was 8%, and 58 of 71 centres had the point group of their source's model. Signs weren't checked, and many of the measured values were read from abstracts or from others' tables. Another 8 measured centres have no finished calculation.", "known_error": "In tests in HSE06 on a few centres, the largest coupling of the atom with the most spin changed by up to 7% in a cell twice as large (5 centres, in SiC, AlN, Si₃N₄ and HfO₂), by up to 3% with a higher cutoff and finer grids (9 centres), and by under 1% when relaxed further (10). In the first two of those tests, weaker couplings changed by up to 11% and 6%. All of those were at the Γ point. For five more centres in smaller cells of InGaZnO₄, In₂O₃ and ZnO, three of them at a mean-value point, the higher cutoff and finer grids changed none by over 4%. In narrower gaps the spin reaches further, and the errors are larger: for Se⁺ in Si, in PBEsol, 512 sites on a mesh changed the nearest Si's coupling by about 20%, and a weaker one by over a factor of two. Each PAW file was tested on a few small radicals or free ions, against all-electron X2C in PySCF in the same functional, with the coupling's operator by our own code. Each isotope below has VASP's error in a for the worst test with s-like spin, and for the worst with pure p or d spin, whose a comes from polarisation alone, where there was such a test. Those errors are percentages of the all-electron HSE06 value, and a positive one lies on the side away from zero. With p or d spin, much of r²SCAN's and PBEsol's difference from HSE06 in a is this error in the core's treatment, so b and the atoms' spins compare the functionals more fairly. The field gradients weren't tested in that way. Quadrupole couplings of B, Zn, Ga, Ge and In may be somewhat off. Searching 61 defects again, with three times the random moves, found a lower state at 7 of their 183 stable charges (4%).", "definitions": "Couplings are for H = S·A·I, with the state's whole spin S, and include the sign of the isotope's magnetic moment. The isotropic part a is the contact term. The axial part b is half of the dipolar principal value of largest size, so an axial tensor has a + 2b along its axis and a − b across it. At g = 2, 28.0 MHz splits a line by 1 mT. Vzz is the electric field gradient's principal value of largest size, and η is |Vxx − Vyy|/|Vzz|. In the methods other than HSE06, b and Vzz are from the principal values whose axes lie nearest to HSE06's. An atom's spin is the net spin, in electrons, of all the space that is nearer to it than to any other atom, so a vacancy's is shared among its neighbours. The parts by angular momentum are those within its PAW sphere, which misses much of a diffuse orbital and can take in some of a neighbour's. Places are in Å from the defect's middle. They and the axes are in the Cartesian frame of the primitive cell below. A small v is a vacancy.", "notes": ["The quadrupole coupling of Al may be somewhat too small, through its PAW file."], "structure_in_HSE06": {"in_words": "One Al lies on a 4-fold site of Si, with 3 Si at 2.40 to 2.41 Å and 1 Al at 2.64 Å. One Al lies on a 4-fold site of Si, with 3 Si at 2.40 to 2.41 Å and 1 Al at 2.64 Å. Those two atoms are 2.64 Å apart.", "atoms_as_element_x_y_z_spin": ["Al -0.76 0.76 0.76 0.28", "Al 0.76 -0.76 -0.76 0.28", "Si -2.08 -0.76 2.08 0.03", "Si 2.08 0.76 -2.08 0.03", "Si -2.08 2.08 -0.76 0.03", "Si 2.08 -2.08 0.76 0.03", "Si -0.76 -2.08 -2.08 0.03", "Si 0.76 2.08 2.08 0.03"]}, "spin_on_all_atoms_by_element": {"HSE06": {"Al": 0.56, "Si": 0.44}, "DD-PBE0": {"Al": 0.52, "Si": 0.48}, "r²SCAN": {"Al": 0.54, "Si": 0.46}, "PBEsol": {"Al": 0.46, "Si": 0.54}, "PBEsol on the mesh": {"Al": 0.47, "Si": 0.53}}, "isotopes": {"²⁷Al": {"I": "5/2", "γ/2π_MHz/T": 11.103, "Q_barn": 0.1466, "natural_abundance_percent": 100.0, "tests_on_radicals": {"with s-like spin": {"all_electron_a_in_HSE06_MHz": 640, "VASP's_error_percent": {"HSE06": -1, "r²SCAN": -5, "PBEsol": 0}}, "with pure p spin": {"all_electron_a_in_HSE06_MHz": -118, "VASP's_error_percent": {"HSE06": 4, "r²SCAN": 11, "PBEsol": -4}}, "VASP's_error_in_b_in_HSE06_percent": 0}}, "²⁹Si": {"I": "1/2", "γ/2π_MHz/T": -8.465, "natural_abundance_percent": 4.6832, "tests_on_radicals": {"with s-like spin": {"all_electron_a_in_HSE06_MHz": -416, "VASP's_error_percent": {"HSE06": 1, "r²SCAN": -5, "PBEsol": 2}}, "with pure p spin": {"all_electron_a_in_HSE06_MHz": -145, "VASP's_error_percent": {"HSE06": 3, "r²SCAN": -15, "PBEsol": 8}}, "VASP's_error_in_b_in_HSE06_percent": -1}}}, "about_the_shells": "No symmetry was imposed on the runs. The approximate point group has those of the crystal's operations that keep the nearby atoms within 0.07 Å (0.2 Å in a flexible network, if its bonds match), and the main spins and their couplings within 15%, in HSE06 or on a mesh if one was run. Spins and tensors are averaged over it, since the supercell and its k-point often have less symmetry than the defect. Where they split like nuclei by more than that, the group found is too low. A shell is the nuclei of one element that lie about as far from the defect's middle and whose principal values match within about 5% of the largest, by symmetry or by chance. Its values are their mean, and its place, neighbours and axis are those of one of them. Only the defect's own atoms, those with the most spin and the most strongly coupled are given, and none that lies nearly as close to the defect's image in the next cell. The values are for one frozen structure, whose spin can be gathered on fewer atoms than ESR finds. A real centre that hops or tunnels between like distortions shows their average, and one on another of the host's sites may differ.", "approximate_point_group": "D3d", "shells": [{"nucleus": "²⁷Al", "count": 2, "role": "the defect's own and the one with the most spin in HSE06", "place_Å": "-0.76 0.76 0.76", "neighbours": "3 Si at 2.40 to 2.41 Å and 1 Al at 2.64 Å", "spin_on_each_atom": {"HSE06": 0.281, "DD-PBE0": 0.259, "r²SCAN": 0.27, "PBEsol": 0.229, "PBEsol on the mesh": 0.234}, "spin_in_its_sphere_in_HSE06": {"s": 0.006, "p": 0.086, "d": 0.005}, "isotropic_a_MHz": {"HSE06": 40.9, "DD-PBE0": 35.1, "r²SCAN": 59.7, "PBEsol": 44.1, "PBEsol on the mesh": 43.3}, "axial_b_MHz": {"HSE06": 33.4, "DD-PBE0": 30.9, "r²SCAN": 32.2, "PBEsol": 27.0, "PBEsol on the mesh": 27.4}, "principal_values_in_HSE06_MHz": [108, 7.5, 7.5], "axis_of_b_in_HSE06": "0.58 -0.58 -0.58", "quadrupole_coupling_eQVzz/h_MHz": {"HSE06": 11.8, "DD-PBE0": 10.8, "r²SCAN": 10.9, "PBEsol": 9.55, "PBEsol on the mesh": 10.4}, "η_in_HSE06": 0.0}, {"nucleus": "²⁹Si", "count": 6, "place_Å": "-3.41 3.41 0.65", "from_the_nearest_atom_with_the_most_spin_Å": 3.74, "neighbours": "4 Si at 2.35 to 2.36 Å", "spin_on_each_atom": {"HSE06": 0.026, "DD-PBE0": 0.027, "r²SCAN": 0.027, "PBEsol": 0.027, "PBEsol on the mesh": 0.028}, "spin_in_its_sphere_in_HSE06": {"s": 0.002, "p": 0.01, "d": 0.001}, "isotropic_a_MHz": {"HSE06": -16.7, "DD-PBE0": -15.3, "r²SCAN": -19.0, "PBEsol": -14.6, "PBEsol on the mesh": -18.7}, "axial_b_MHz": {"HSE06": -3.44, "DD-PBE0": -3.55, "r²SCAN": -3.59, "PBEsol": -3.59, "PBEsol on the mesh": -3.39}, "principal_values_in_HSE06_MHz": [-23.5, -13.5, -12.9], "axis_of_b_in_HSE06": "0.58 -0.58 -0.57"}, {"nucleus": "²⁹Si", "count": 6, "place_Å": "2.08 -2.08 0.76", "from_the_nearest_atom_with_the_most_spin_Å": 2.4, "neighbours": "3 Si at 2.34 to 2.35 Å and 1 Al at 2.40 Å", "spin_on_each_atom": {"HSE06": 0.026, "DD-PBE0": 0.027, "r²SCAN": 0.025, "PBEsol": 0.028, "PBEsol on the mesh": 0.027}, "spin_in_its_sphere_in_HSE06": {"s": 0.001, "p": 0.007, "d": 0.002}, "isotropic_a_MHz": {"HSE06": -9.26, "DD-PBE0": -7.54, "r²SCAN": -12.6, "PBEsol": -6.21, "PBEsol on the mesh": -7.64}, "axial_b_MHz": {"HSE06": -2.78, "DD-PBE0": -2.84, "r²SCAN": -2.74, "PBEsol": -2.87, "PBEsol on the mesh": -2.65}, "principal_values_in_HSE06_MHz": [-14.8, -6.83, -6.13], "axis_of_b_in_HSE06": "0.67 -0.67 0.32"}, {"nucleus": "²⁹Si", "count": 6, "place_Å": "4.78 -4.77 0.68", "from_the_nearest_atom_with_the_most_spin_Å": 5.86, "neighbours": "4 Si at 2.35 to 2.36 Å", "spin_on_each_atom": {"HSE06": 0.011, "DD-PBE0": 0.011, "r²SCAN": 0.012, "PBEsol": 0.012, "PBEsol on the mesh": 0.012}, "spin_in_its_sphere_in_HSE06": {"s": 0.001, "p": 0.004}, "isotropic_a_MHz": {"PBEsol": -6.83, "PBEsol on the mesh": -9.31}, "axial_b_MHz": {"HSE06": -1.45, "DD-PBE0": -1.5, "r²SCAN": -1.5, "PBEsol": -1.53, "PBEsol on the mesh": -1.35}, "principal_values_in_HSE06_MHz": [-10.1, -5.92, -5.65], "axis_of_b_in_HSE06": "0.64 -0.64 0.43"}, {"nucleus": "²⁹Si", "count": 6, "place_Å": "-6.13 6.13 0.68", "from_the_nearest_atom_with_the_most_spin_Å": 7.59, "neighbours": "4 Si at 2.35 to 2.36 Å", "spin_on_each_atom": {"HSE06": 0.006, "DD-PBE0": 0.006, "r²SCAN": 0.006, "PBEsol": 0.007, "PBEsol on the mesh": 0.007}, "spin_in_its_sphere_in_HSE06": {"p": 0.002}, "isotropic_a_MHz": {"PBEsol": -2.74, "PBEsol on the mesh": -5.09}, "axial_b_MHz": {"HSE06": -0.8, "DD-PBE0": -0.91, "r²SCAN": -0.92, "PBEsol": -1.05, "PBEsol on the mesh": -0.73}, "principal_values_in_HSE06_MHz": [-4.16, -1.78, -1.71], "axis_of_b_in_HSE06": "0.68 -0.68 -0.28"}, {"nucleus": "²⁹Si", "count": 6, "place_Å": "2.03 -4.74 -2.03", "from_the_nearest_atom_with_the_most_spin_Å": 4.37, "neighbours": "4 Si at 2.36 Å", "spin_on_each_atom": {"HSE06": -0.001, "DD-PBE0": 0.0, "r²SCAN": -0.001, "PBEsol": 0.001, "PBEsol on the mesh": 0.0}, "isotropic_a_MHz": {"HSE06": 1.57, "DD-PBE0": 1.38, "r²SCAN": 1.47, "PBEsol": 1.21, "PBEsol on the mesh": 1.25}, "axial_b_MHz": {"HSE06": -0.16, "DD-PBE0": -0.19, "r²SCAN": -0.21, "PBEsol": -0.26, "PBEsol on the mesh": -0.19}, "principal_values_in_HSE06_MHz": [1.84, 1.61, 1.25], "axis_of_b_in_HSE06": "0.61 -0.51 -0.61"}, {"nucleus": "²⁹Si", "count": 12, "place_Å": "-3.43 -2.07 0.69", "from_the_nearest_atom_with_the_most_spin_Å": 3.89, "neighbours": "4 Si at 2.34 to 2.36 Å", "spin_on_each_atom": {"HSE06": 0.0, "DD-PBE0": 0.0, "r²SCAN": 0.0, "PBEsol": 0.001, "PBEsol on the mesh": 0.001}, "isotropic_a_MHz": {"HSE06": 1.27, "DD-PBE0": 1.07, "r²SCAN": 1.03, "PBEsol": 0.81, "PBEsol on the mesh": 0.75}, "axial_b_MHz": {"HSE06": 0.12, "DD-PBE0": 0.14, "r²SCAN": 0.15, "PBEsol": 0.17, "PBEsol on the mesh": 0.16}, "principal_values_in_HSE06_MHz": [1.52, 1.23, 1.07], "axis_of_b_in_HSE06": "0.73 -0.50 0.46"}], "agreement_between_methods": {"about": "Each is against HSE06. The overlap is 1 − Σ|s − s′|/Σ(|s| + |s′|) over all atoms, and is 1 where their spins are the same. The counts and the mean are over the shells above that have a principal value of 5 MHz or more in HSE06, and the mean is of the changes' sizes, in the principal value whose axis lies nearest to that of HSE06's largest.", "DD-PBE0": {"overlap_of_the_atoms'_spins": 0.96, "shells_with_the_same_sign_of_a": "4 of 4", "same_strongest_shell": true, "mean_change_in_the_largest_principal_value_percent": 7}, "r²SCAN": {"overlap_of_the_atoms'_spins": 0.97, "shells_with_the_same_sign_of_a": "4 of 4", "same_strongest_shell": true, "mean_change_in_the_largest_principal_value_percent": 15}, "PBEsol": {"overlap_of_the_atoms'_spins": 0.9, "shells_with_the_same_sign_of_a": "4 of 4", "same_strongest_shell": true, "mean_change_in_the_largest_principal_value_percent": 10}}, "host_crystal": {"space_group": "Fd-3m", "primitive_cell_Å": ["0.0000 2.7221 -2.7221", "-2.7221 -2.7221 0.0000", "0.0000 2.7221 2.7221"], "supercell_matrix": [[-3, -6, -3], [-3, 0, 3], [-3, 0, -3]], "nearest_image_Å": 16.3}, "run_times": ["a rough start in PBEsol or PBEsol+U, an HSE06 relaxation, and the couplings in HSE06 and then in the three other methods, and in PBEsol on a mesh, in VASP (216 atoms): 3,349 s on 32 vCPUs (AMD EPYC)."]}